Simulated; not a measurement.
{"formula": "Ta6CoRu5", "space_group": "C2/m", "property": "Mössbauer parameters", "of": {"nucleus": "99Ru"}, "method": {"name": "r²SCAN", "program": "dft", "known_error": "In our tests its isomer shifts missed 11 measured ones by 0.06 mm/s on average, of a range of 1.9."}, "notes": ["The parameters are for atoms at rest. Velocities are for the γ ray of 89.4 keV. The coupling is eQVzz, for the excited level's tabulated quadrupole moment Q of +231 mb (Stone, IAEA, INDC(NDS)-0833, 2021). A site's number counts its element's sites in the structure's order.", "The hyperfine field rests on the calculated magnetic order, leaves out its orbital and dipolar parts, which can be as large, and isn't given as a value. In our tests on two oxides, with parallel spins, it was 0.9 and 2.9 times the measured one.", "The isomer shift is against Ru metal, from the density at the nucleus by a straight line that is fitted to the measured shifts of 11 sites. Four of those are complex ions, which we calculated in salts of our own choice. We haven't compared this nucleus's calculated couplings with measured ones.", "Spin–orbit coupling is left out, which can move the gradients at and beside Ta. In our tests it moved some heavy elements' by next to nothing, and Bi's in Bi₂Se₃ by over half.", "The gradients are those of the magnetic state, whose order, uneven filling of the orbitals or slight distortion can give a site a gradient or an asymmetry that the structure's symmetry forbids.", "The remaining notes are on the crystal's structure and ground state.", "r²SCAN puts the magnetic metals Cr, Fe and Co too low in energy beside many of their compounds, so one that has been made can seem unstable, most of all where that element is among its competing phases.", "r²SCAN can give a metal moments that are too large, or that the real one lacks, and can choose the wrong order."], "structure": {"cell": {"a": 14.318, "b": 4.313, "c": 6.858, "beta": 118.16}, "sites": [["Ta", "4i", 0.159, 0, 0.4091], ["Ta", "4i", 0.1779, 0, 0.9296], ["Ta", "4i", 0.4801, 0, 0.2285], ["Co", "2a", 0, 0, 0], ["Ru", "2c", 0, 0, 0.5], ["Ru", "4i", 0.3336, 0, 0.3627], ["Ru", "4i", 0.3362, 0, 0.8056]], "relaxed_in": "r²SCAN", "starting_structure": "a calculated one from the Alexandria database"}, "values": {"sites": {"Ru1": {"isomer_shift_mm_per_s": 0.05, "quadrupole_coupling_mm_per_s": 0.61, "Vzz_1e21_V_per_m2": 7.87, "asymmetry": 0.08, "Vzz_axis": "at 28° to its shortest bond (to Ta)", "contact_hyperfine_field_T": null}, "Ru2": {"isomer_shift_mm_per_s": 0.01, "quadrupole_coupling_mm_per_s": -0.36, "Vzz_1e21_V_per_m2": -4.64, "asymmetry": 0.06, "Vzz_axis": "at 56° to its shortest bond (to Ta)", "contact_hyperfine_field_T": null}, "Ru3": {"isomer_shift_mm_per_s": 0.07, "quadrupole_coupling_mm_per_s": -0.4, "Vzz_1e21_V_per_m2": -5.14, "asymmetry": 0.12, "Vzz_axis": "at 55° to its shortest bond (to Ta)", "contact_hyperfine_field_T": null}}, "mean_isomer_shift_mm_per_s": 0.04}, "ground_state": {"method": "r²SCAN", "program": "dft", "energy_above_hull_meV_per_atom": 34, "magnetic_order": "antiferromagnetic"}, "notes_on_the_results": {"notes": ["At Ru1 the calculation gives a contact hyperfine field of zero.", "At Ru2 the calculation gives a contact hyperfine field of size 2.2 T.", "At Ru3 the calculation gives a contact hyperfine field of size 5.0 T.", "By Löwdin's projections, Ru1's d orbitals hold 7.32 electrons, and dxy + dx²−y² − (dxz + dyz)/2 − dz² is +0.10, with z along the axis of Vzz; Ru2's d orbitals hold 7.34 electrons, and dxy + dx²−y² − (dxz + dyz)/2 − dz² is −0.06, with z along the axis of Vzz; Ru3's d orbitals hold 7.33 electrons, and dxy + dx²−y² − (dxz + dyz)/2 − dz² is −0.07, with z along the axis of Vzz. These counts move charge from anions to cations, so they compare only between sites with like neighbours, and to about 0.03 electron. A positive imbalance makes Vzz more positive, but uneven p orbitals, which aren't counted, often outweigh it."]}, "run_times": {"this_property": ["r²SCAN single point with electric field gradients, 2 runs (24 atoms, spin-polarised): 99 s (225 k-points) and 2.5 min (525 k-points) on 16 vCPUs (AMD EPYC).", "r²SCAN single point (24 atoms, 225 k-points, spin-polarised): 2.1 min on 16 vCPUs (AMD EPYC).", "Together these used 1.7 vCPU-hours."]}}